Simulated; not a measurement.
{"formula": "BaCa2Ga2Ge2", "space_group": "Immm", "property": "orbital make-up of the electronic states", "method": {"name": "r²SCAN, with Löwdin's projections of the states", "program": "our DFT code", "known_error": "In our tests on 61 crystals, our DFT code and VASP agreed within 0.05 eV on a centre and 1 point on a share nine times in ten, but another choice of orbitals often changes a share by 10 to 60% of itself, and typically moves a centre by 0.1 eV, or by 0.3 for an early metal's d and 0.7 for a metal's p."}, "notes": ["Our DFT code projects the states on free atoms' orbitals, made orthogonal by Löwdin's method, and our own script averages over energy, so counts and shares are approximate.", "A shell's centre is the mean energy of the middle 80% of its filled states, over all its element's atoms, and its marks are the means around their 10% and 90% points. Its count includes its share of the bonds, so a formally empty shell has one too.", "Energies are from the Fermi level, and states are counted down to −17 eV. A shell may have gaps between its marks, so its centre is a mean and needn't be a level. Weight in a distant band can pull a mark far out, and the centre too.", "Densities of states are of both spins, and are converged to about 5%, except beside narrow peaks and in dips. Those at the Fermi level are averaged over about 0.1 eV, so beside a steep edge they take in its tail.", "The rest of the states lies in shells that aren't named, such as most elements' outer s, or in no orbital, as between the atoms. Most metals' empty p shells aren't projected on, so their neighbours' counts and shares take in part of that weight.", "The empty d shells of Ba and Ca are projected on for the shares, and not for the counts.", "The d shells of Ba and Ca are wide enough to take in part of the neighbours' states, so their weight at the Fermi level can be too high.", "These states are calculated without spin–orbit coupling, which would split Ba 5p."], "values": {"filled_shells": {"Ba 5p": {"electrons_per_atom": 5.9, "centre_eV": -13.37, "lower_mark_eV": -13.6, "upper_mark_eV": -12.2}, "Ga 4s": {"electrons_per_atom": 1.2, "centre_eV": -6.54, "lower_mark_eV": -9.5, "upper_mark_eV": -3.4}, "Ga 4p": {"electrons_per_atom": 2.6, "centre_eV": -2.66, "lower_mark_eV": -8.8, "upper_mark_eV": -0.4}, "Ge 4s": {"electrons_per_atom": 1.5, "centre_eV": -8.21, "lower_mark_eV": -9.4, "upper_mark_eV": -4.4}, "Ge 4p": {"electrons_per_atom": 3.7, "centre_eV": -1.97, "lower_mark_eV": -4.9, "upper_mark_eV": -0.8}}, "states_at_the_fermi_level_per_eV_per_atom": 0.26, "mean_states_per_eV_per_atom_in_ranges_from_the_fermi_level": {"−1.5 to 0 eV": 0.56, "−0.3 to 0 eV": 0.34, "0 to 0.3 eV": 0.22, "0 to 1.5 eV": 0.41}, "shares_at_the_fermi_level_percent": {"Ba 5d": 26, "Ca 3d": 25, "Ga 4p": 23, "Ge 4p": 19, "Ga 4s": 3, "the rest": 4}, "states_at_the_fermi_level_per_eV_per_atom_of_its_element": {"Ba 5d": 0.47, "Ca 3d": 0.23, "Ga 4s": 0.025, "Ga 4p": 0.21, "Ge 4s": 0.001, "Ge 4p": 0.17}}, "structure": {"cell": {"a": 4.191, "b": 4.782, "c": 18.424}, "sites": [["Ba", "2a", 0, 0, 0], ["Ca", "4j", 0.5, 0, 0.1854], ["Ga", "4i", 0, 0, 0.4307], ["Ge", "4j", 0.5, 0, 0.3527]], "relaxed_in": "r²SCAN", "starting_structure": "a calculated one, made by putting other elements into a structure from the Materials Project or the Crystallography Open Database and relaxing it with the learned potential PET-OMat"}, "ground_state": {"method": "r²SCAN", "program": "our DFT code", "energy_above_hull_meV_per_atom": 8, "magnetic_order": "none"}, "notes_on_the_results": {"notes": ["Within 1.5 eV of the Fermi level the density of states, per eV and atom and averaged over about 0.1 eV, is highest (0.87) at −1.35 eV. It stays above half of that from −2.33 to −0.83 eV, which reaches beyond those 1.5 eV. Within 1.5 eV of the Fermi level it is lowest (0.21) at +0.25 eV."]}, "run_times": {"this_property": ["Our DFT code, r²SCAN single point with density of states, 2 runs (7 atoms, 9×9×9 k-mesh, 16×16×16 k-mesh for the density of states): 37 s each on 16 vCPUs (AMD EPYC).", "Of these, the runs added for the analysis of the shells (methods run: r²SCAN) used 9.9 vCPU-minutes.", "Of these, the runs added for the analysis of the Fermi level (methods run: r²SCAN) used 9.9 vCPU-minutes.", "A calculation may also rest on runs that weren't added for it."]}}